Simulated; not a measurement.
{"formula": "Sm2O2(CN2)", "space_group": "P-3m1", "property": "self-trapping of a carrier as a small polaron", "of": {"carrier": "electron"}, "method": {"name": "r²SCAN supercell at one k-point, searched from several distortions in PBEsol, with the carrier's self-interaction avoided by taking its energy from an orbital of the distorted, neutral cell and its forces from a run with a twentieth of it, and corrected for the cell's size", "program": "VASP 6.6.1, with our DFT code for the permittivities, and pydefect 0.10.1 for the correction", "known_error": "In 34 cases in oxides and halides, of which only three were free holes, it agreed with measurement on whether a carrier traps itself."}, "notes": ["The supercell has 63 atoms, and its images lie 10.6 Å apart. In that cell, at one mean-value k-point, away from Γ, VASP relaxed two starting distortions with PBEsol, and then with r²SCAN the lowest that stayed localised. In r²SCAN, at that k-point, the undistorted cell's lowest empty orbital is 61% on Sm, 31% on N and 5% on O, counting only what lies within spheres about the atoms, which would miss much of it if it is s-like. The electron's level is the energy of the lowest empty orbital of the distorted, neutral cell.", "The 4f shell of Sm is frozen, so the electron can't go into it here. If it does in the real crystal, it is trapped more deeply.", "The remaining notes are on the crystal's structure and ground state.", "Sm is calculated as trivalent, with its 4f electrons held in the core, so their moment and levels are left out. Its PAW file is pslibrary's, regenerated with an added f projector that was set by agreement with VASP.", "Sm's empty 4f level may really lie below the conduction band, and narrow the gap.", "The gap in r²SCAN is usually too narrow, unless a real 4f level lies inside it."], "caution": "Some of these results are doubtful; see the notes after them.", "structure": {"cell": {"a": 3.828, "c": 8.269}, "sites": [["Sm", "2d", "1/3", "2/3", 0.3207], ["C", "1a", 0, 0, 0], ["O", "2d", "1/3", "2/3", 0.6031], ["N", "2c", 0, 0, 0.1485]], "relaxed_in": "r²SCAN", "starting_structure": "a calculated one from the Materials Project"}, "values": {"trapping_energy_eV": null}, "ground_state": {"method": "r²SCAN", "program": "our DFT code", "energy_above_hull_meV_per_atom": 0, "magnetic_order_without_4f_moments": "none"}, "notes_on_the_results": {"notes": ["The numbers below aren't settled, and the electron may not be trapped at all, since it is spread over many atoms, and bound only by the correction for the cell's size.", "The electron traps itself, and gains 0.30 eV over a free one at the conduction-band bottom. Its level lies 1.21 eV below that edge, and the distortion costs 0.91 eV of that. But little of this electron lies on any one atom. Beside defects, such electrons came out up to 1 eV deeper than in HSE06, so it may really be free. In this small cell the electron is on the verge of spreading out, so these numbers are for the lowest-energy structure in which it stayed localised. The true polaron may be a little wider, with a slightly different energy, and its level's depth is less certain than usual.", "10% of its orbital is on one Sm, with 50% in all on five more Sm, up to 5.2 Å away. The first Sm's 4 bonds to O, of 2.30 to 2.34 Å, change by between −0.02 and +0.06 Å, and its 3 bonds to N, of 2.63 Å, change by between −0.03 and +0.04 Å.", "These energies already include pydefect's correction for the cell's small size, mostly for the ions' polarisation beyond it. It lowers the electron's energy by 0.30 eV and deepens its level by 0.61 eV, but those parts depend on the supercell, and only the totals belong to the crystal. The correction uses a high-frequency permittivity of 3.5 to 4.7 by axis, and a static permittivity of 10.5 to 12.1 by axis.", "Hopping barrier: not settled, since at a hop's midpoint the carrier spreads too far for this cell to show whether it is still bound."]}, "run_times": {"this_property": ["Our DFT code, r²SCAN single point (7 atoms, 108 k-points): 4 s on 4 vCPUs (Intel Xeon).", "Our DFT code, r²SCAN DFPT Γ-point phonons, permittivity and Born charges with their ground state (7 atoms, 108 k-points, 144-point k-mesh for the field's response in a reduced basis, 400-point k-mesh for the sum of the electric susceptibility): 2.1 min on 4 vCPUs (AMD EPYC).", "pydefect, finite-size charge corrections, 7 runs: 2 to 4 s each on 4 vCPUs (Intel Xeon), summing to 19 s."]}}